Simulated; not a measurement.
{"formula": "TlNpS2F", "space_group": "P2_1/m", "property": "Mössbauer parameters", "of": {"nucleus": "237Np"}, "method": {"name": "r²SCAN+rVV10", "program": "dft", "known_error": "In our tests its isomer shifts missed 6 measured ones by 6 mm/s on average, of a range of 92."}, "notes": ["The parameters are for atoms at rest. They are calculated with harder PAW data than usual. Velocities are for the γ ray of 59.54 keV. The coupling is eQVzz, for the ground level's tabulated quadrupole moment Q of +3886 mb (Stone, IAEA, INDC(NDS)-0833, 2021).", "The isomer shift is against NpAl₂, from the density at the nucleus by a straight line that is fitted to the measured shifts of 6 sites. So few sites, of which only one is in a metal, make the known error itself unsure. The one of Np(VI) was missed by 16 mm/s when it was left out of the fit. We haven't compared this nucleus's calculated couplings with measured ones.", "Spin–orbit coupling is left out, which can move the gradients at and beside Tl and Np. In our tests it moved some heavy elements' by next to nothing, and Bi's in Bi₂Se₃ by over half.", "The gradients are those of the magnetic state, whose order, uneven filling of the orbitals or slight distortion can give a site a gradient or an asymmetry that the structure's symmetry forbids.", "The remaining notes are on the crystal's structure and ground state.", "A partly filled 5f shell has several states in r²SCAN, and a calculation can end in one that is up to 0.1 eV per atom above the lowest, with another gap and another ranking of the magnetic orders.", "The ground state's moments on neptunium are the spins alone, without the orbital moments that spin–orbit coupling brings. The real moments on neptunium, and their order, may be quite different, or they may vanish.", "r²SCAN+rVV10 can choose the wrong magnetic order, or give one to a crystal that really has none."], "caution": "The crystal's structure or ground state is in some doubt; see the notes after the results.", "values": {"sites": {"Np": {"isomer_shift_mm_per_s": -5, "quadrupole_coupling_mm_per_s": null}}}, "structure": {"cell": {"a": 7.798, "b": 4.025, "c": 8.568, "beta": 106.58}, "sites": [["Tl", "2e", 0.2298, 0.25, 0.311], ["Np", "2e", 0.3186, 0.25, 0.817], ["S", "2e", 0.6499, 0.25, 0.3776], ["S", "2e", 0.6826, 0.25, 0.9648], ["F", "2e", 0.0377, 0.25, 0.7366]], "relaxed_in": "r²SCAN+rVV10", "starting_structure": "a calculated one from the Alexandria database"}, "ground_state": {"method": "r²SCAN+rVV10", "program": "dft", "energy_above_hull_meV_per_atom": 101, "magnetic_order": "ferromagnetic", "kind_of_order_is_decided_in_this_method": false}, "notes_on_the_results": {"notes": ["At Np the calculation gives a quadrupole coupling eQVzz of +37.15 mm/s, from Vzz = +19.0 along c and η = 0.58, with Vzz in 10²¹ V/m².", "No quadrupole coupling is given as a value, since the f shell may be partly filled, and this calculation can't be relied on for which of its orbitals are filled.", "No hyperfine field is given, since at Np it usually comes mostly from the 5f electrons' orbital moment, which needs spin–orbit coupling.", "The remaining notes are on the crystal's structure and ground state.", "The magnetic order is undecided, since the states that were compared may fill their orbitals differently.", "r²SCAN puts the filled 5f levels of neptunium too high and the empty ones too low, so the real gap may be much wider than r²SCAN's. The ground state leaves out spin–orbit coupling, which may narrow its gap."]}, "run_times": {"this_property": ["r²SCAN+rVV10 single point with electric field gradients (10 atoms, 150 k-points, spin-polarised, 800 eV cutoff): 11 min on 16 vCPUs (Intel Xeon)."]}}